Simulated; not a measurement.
{"formula": "Ca2LaSbO6", "space_group": "P2_1/c", "property": "surface energy and band edges", "of": {"face": "(0 1 0)", "termination": "O, with O at 0.32 Å and O at 0.89 Å beneath it as cut"}, "method": {"name": "r²SCAN on a slab, with HSE06 for the band edges that are marked so", "program": "dft", "known_error": "In our tests on ten faces, ionisation energies were on average 0.4 eV off in HSE06 and 0.8 in r²SCAN, and up to 1.1 and 1.7 too low (MgO), and seven faces' affinities 0.3 and 0.4 eV off on average, and up to 0.9 and 1.2; the surface energy is untested."}, "notes": ["The band edges are the crystal's own, and leave out the face's states in the gap.", "The cut breaks 12.8 Ca–O (2.40 to 2.91 Å), 4.3 La–O (2.33 Å) and 4.3 Sb–O (2.02 Å) bonds per nm², for the two new faces together.", "The slab is bare and stoichiometric. A learned potential (PET-OMat) chose its cut and starting positions, from which r²SCAN relaxed it, with its middle held. A reconstruction may have been missed.", "The values leave out spin–orbit coupling.", "The remaining notes are on the crystal's structure and ground state.", "A real form can lie above another if it is made at high pressure or temperature. DFT can also misrank two forms, as r²SCAN puts rutile above anatase, and hcp Co above bcc.", "The gap in r²SCAN is typically 20 to 30% too narrow, by our tests."], "values": {"surface_energy_J_per_m2": 1.1, "ionisation_energy_eV": 5.84, "electron_affinity_eV": 1.55, "ionisation_energy_hse06_eV": 6.56, "electron_affinity_hse06_eV": 1.22, "gap_at_face_eV": 3.15, "filled_surface_states_above_valence_top_eV": 0.29, "empty_surface_states_below_conduction_bottom_eV": 0.85, "tensile_surface_stress_averaged_over_directions_N_per_m": 0.5, "outer_atoms_move_out_from_slab_middle_A": {"O": -0.54}}, "structure": {"cell": {"a": 5.67, "b": 5.984, "c": 10.044, "beta": 124.73}, "sites": [["Ca", "4e", 0.2497, 0.0488, 0.737], ["La", "2a", 0, 0, 0], ["Sb", "2d", 0.5, 0, 0.5], ["O", "4e", 0.1551, 0.0756, 0.278], ["O", "4e", 0.2553, 0.6708, 0.046], ["O", "4e", 0.4191, 0.2249, 0.0838]], "relaxed_in": "r²SCAN", "starting_structure": "a calculated one from the Materials Project", "slab": {"atoms": 60, "thickness_A": 18.0, "surface_cell": {"a": 5.67, "b": 8.26, "gamma": 89.6}}}, "ground_state": {"method": "r²SCAN", "program": "dft", "energy_above_hull_meV_per_atom": 64, "magnetic_order": "none"}, "notes_on_the_results": {"notes": ["The remaining notes are on the crystal's structure and ground state.", "The crystal lies 64 meV per atom above another structure of this formula, one from the Materials Project in space group Pc."]}, "run_times": {"this_property": ["The learned potential PET-OMat, first guess at the structure, which DFT may not use (20 atoms): 10 s on 4 vCPUs (AMD EPYC).", "The learned potential PET-OMat, screening and relaxations of candidate slabs, 3 runs (at most 128 atoms): from 2.6 min (1 face) to 18 min (15 faces) on 16 vCPUs (AMD EPYC), summing to 24 min.", "r²SCAN relaxation in a fixed cell, 6 runs (cell with vacuum): from 21 s (40 atoms, 6 k-points, 7 steps) to 47 s (60 atoms, 9 k-points, 7 steps) on 16 vCPUs (AMD EPYC), summing to 3.2 min.", "r²SCAN single point, 8 runs (cell with vacuum): from 19 s (40 atoms, 9 k-points) to 43 s (60 atoms, 16 k-points) on 16 vCPUs (AMD EPYC), summing to 3.8 min.", "r²SCAN single point, 5 runs: from 10 s (20 atoms, 48 k-points) to 45 s (40 atoms, 6 k-points, cell with vacuum) on 4 vCPUs (AMD EPYC), summing to 2.0 min.", "r²SCAN single point with band energies, 3 runs (60 atoms, cell with vacuum): from 67 s (12 k-points, bands at 29 k-points) to 1.7 min (16 k-points, bands at 38 k-points) on 16 vCPUs (AMD EPYC), summing to 4.0 min.", "r²SCAN single point with band energies, 2 runs (20 atoms, bands at 1 k-point): 8 s (24 k-points) and 8 s (30 k-points) on 4 vCPUs (AMD EPYC).", "HSE06 single point with band energies (20 atoms, 24 k-points, bands at 3 k-points): 26 s on 16 vCPUs (Intel Xeon).", "HSE06 single point, 3 runs (40 atoms, cell with vacuum): from 59 s (6 k-points) to 77 s (9 k-points) on 16 vCPUs (AMD EPYC), summing to 3.5 min.", "Together these used 11 vCPU-hours.", "These runs were for 3 cuts of its faces together."]}}